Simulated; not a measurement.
{"formula": "SrFe(PO4)F2", "space_group": "P2_1/c", "property": "a calculation that gave no result", "of": {"calculation": "the dielectric response"}, "method": {"name": "the dielectric response, for the crystal as relaxed in r²SCAN+U (U = 2.5 eV on Fe)", "program": "dft"}, "notes": ["Perturbation theory here doesn't take r²SCAN+U with spin. So this calculation moves atoms for the vibrations and the Born charges, and takes the electronic permittivity from HSE06, or failing that from PBEsol. It also repeats the whole in PBEsol, for comparison.", "The remaining notes are on the crystal's structure and ground state.", "In our tests on oxides, the gap in r²SCAN with a U missed measured ones by 0.5 eV on average, and was about as often too wide as too narrow.", "r²SCAN+U can choose the wrong magnetic order, or give one to a crystal that really has none."], "structure": {"cell": {"a": 5.212, "b": 12.235, "c": 7.761, "beta": 117.8}, "sites": [["Sr", "4e", 0.1458, 0.2056, 0.6877], ["Fe", "2a", 0, 0, 0], ["Fe", "2d", 0.5, 0, 0.5], ["P", "4e", 0.3691, 0.6153, 0.3044], ["O", "4e", 0.2213, 0.6026, 0.4345], ["O", "4e", 0.2638, 0.7195, 0.1869], ["O", "4e", 0.2964, 0.1224, 0.0566], ["O", "4e", 0.3146, 0.5144, 0.1715], ["F", "4e", 0.1621, 0.5585, 0.7714], ["F", "4e", 0.3304, 0.1454, 0.4473]], "relaxed_in": "r²SCAN+U (U = 2.5 eV on Fe)", "starting_structure": "a measured one from the Crystallography Open Database"}, "ground_state": {"method": "r²SCAN+U", "program": "dft", "energy_above_hull_meV_per_atom": 0, "magnetic_order": "antiferromagnetic"}, "notes_on_the_results": {"notes": ["It was stopped before it finished."]}, "run_times": {"this_calculation": ["r²SCAN+U finite-difference Γ-point phonons with their ground state, unfinished (72 atoms, 20 k-points, spin-polarised): 6.0 h on 16 vCPUs (AMD EPYC)."]}}